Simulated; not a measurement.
{"formula": "Mg3Cd", "space_group": "P6_3/mmc", "property": "relaxed structure and ground state", "method": {"name": "r²SCAN", "program": "VASP 6.6.1", "in_general": "The crystal is relaxed with density functional theory in VASP, a plane-wave PAW code, using r²SCAN, a meta-GGA functional, with spin. DFT starts from a learned potential's guess (PET-MAD or PET-OMat) where that lies near the starting structure, and from the starting structure too where the guess goes far. A few collinear magnetic orders are tried wherever a moment survives, and the relaxation keeps the starting symmetry unless such an order lowers it. All this is at 0 K, for perfectly ordered crystals, without zero-point energy, spin–orbit coupling, a Hubbard U or long-range dispersion forces. VASP gives the energies, forces and stresses, and our own optimiser moves the atoms and the cell, with the stress corrected for the finite cutoff."}, "values": {"volume_Å3_per_atom": 21.28, "density_g_per_cm3": 3.62, "formation_energy_eV_per_atom": -0.084, "cohesive_energy_eV_per_atom": 1.64, "band_gap_eV": 0.0, "magnetic_order": "none"}, "structure": {"cell": {"a": 6.246, "c": 5.037}, "sites": [["Mg", "6h", 0.8319, 0.6638, 0.25], ["Cd", "2c", "1/3", "2/3", 0.25]], "relaxed_in": "r²SCAN", "starting_structure": "a calculated one from the Materials Project", "before_relaxation": {"space_group": "P6_3/mmc", "cell": {"a": 6.3, "c": 4.947}, "sites": [["Mg", "6h", 0.8325, 0.665, 0.25], ["Cd", "2c", "1/3", "2/3", 0.25]]}}, "notes_on_the_results": {"notes": ["Relaxed Mg₃Cd: space group P6_3/mmc, 8 atoms in the primitive cell, 21.28 Å³ per atom, 3.62 g/cm³", "Neighbours: Mg has 4 Cd (2 at 3.09 and 2 at 3.12 Å) and 8 Mg (2 at 3.10, 4 at 3.11 and 2 at 3.15 Å) [anticuboctahedron]. Cd has 12 Mg (6 at 3.09 and 6 at 3.12 Å) [anticuboctahedron].", "Formation energy: −0.084 eV per atom, from hcp Mg (space group P6_3/mmc) and hcp Cd (space group P6_3/mmc).", "Magnetism: no moments survive from a start with parallel spins.", "Band gap (r²SCAN): none, so it is a metal. The density of states at the Fermi level, averaged over about 0.1 eV, is 0.28 per eV per atom."]}, "run_times": {"this_calculation": ["VASP, r²SCAN single point, 2 runs (8 atoms): 1.7 min (36 k-points, spin-polarised, light settings) and 1.8 min (392 k-points) on 4 vCPUs.", "The learned potential PET-OMat, finite-difference Hessian to precondition DFT's relaxation, 2 runs (8 atoms): 8 to 9 s each on 4 vCPUs (AMD EPYC).", "VASP, r²SCAN relaxation, 2 runs (8 atoms, 4 steps): 1.7 min (150 k-points) and 2.0 min (392 k-points) on 16 vCPUs.", "VASP, r²SCAN single point with band energies (8 atoms, 392 k-points, bands at 92 k-points): 2.4 min on 16 vCPUs (AMD EPYC).", "Together these used 1.9 vCPU-hours."]}}